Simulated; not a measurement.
{"formula": "Ca3Pt2Al2", "space_group": "Pbcm", "property": "relaxed structure and formation energy", "method": {"name": "r²SCAN", "program": "our DFT code", "known_error": "On alloys and other crystals with few anions or none in our tests, it missed measured formation enthalpies by 0.05 eV per atom and volumes by 1.5% on average. Its competing phases and elements may have used any of our builds. Put on one zero, their energies agreed within 0.13 meV per atom in nine of ten, but about one magnetic run in fifty ended in another state."}, "notes": ["A learned potential took the relaxation's first steps, and DFT finished it. No distortion of lower symmetry was looked for, except any that an order of spins or orbitals brings, so the crystal may be unstable against one.", "The values with spin–orbit coupling rest on a further run, with no atom moved. All the others leave it out. In our tests on six compounds, our DFT code and VASP differed by 0.01 eV per atom on average in the coupling's effect on the formation energy.", "The hull is built from a list of measured and predicted phases of these elements, in the same method. Most of those were relaxed by a learned potential and then loosely by DFT, which in a few left the potential's cell as it was.", "In our tests the cohesive energies of 22 transition metals missed by 0.4 eV per atom on average, and a compound carries its elements' errors in proportion.", "The states at the Fermi level are averaged over about 0.1 eV.", "A label such as Ca1 counts that element's sites, in the structure's order.", "The formation energy is relative to fcc Ca, fcc Pt and fcc Al.", "Our list of phases has no other structure of this formula, so none was compared."], "structure": {"cell": {"a": 5.899, "b": 7.9, "c": 13.789}, "sites": [["Ca", "4d", 0.129, 0.2361, 0.25], ["Ca", "8e", 0.3579, 0.6063, 0.5973], ["Pt", "8e", 0.1401, 0.5282, 0.0929], ["Al", "4c", 0.1018, 0.25, 0], ["Al", "4d", 0.3453, 0.584, 0.25]], "relaxed_in": "r²SCAN", "before_relaxation": {"source": "a calculated one from the Alexandria database", "space_group": "Pbcm", "cell": {"a": 5.921, "b": 7.878, "c": 13.912}, "sites": [["Ca", "4d", 0.1282, 0.2378, 0.25], ["Ca", "8e", 0.358, 0.6055, 0.5974], ["Pt", "8e", 0.1401, 0.5294, 0.0938], ["Al", "4c", 0.1052, 0.25, 0], ["Al", "4d", 0.3496, 0.587, 0.25]]}}, "values": {"formation_energy_eV_per_atom": -0.897, "energy_above_hull_meV_per_atom": 1, "cohesive_energy_eV_per_atom": 4.44, "band_gap_eV": 0.0, "states_at_fermi_level_per_eV_per_atom": 0.42, "unenhanced_sommerfeld_coefficient_mJ_per_K2_per_mol_of_atoms": 0.99, "density_g_per_cm3": 5.83, "volume_Å3_per_atom": 22.95, "magnetic_order": "none", "formation_energy_with_spin_orbit_eV_per_atom": -0.88, "band_gap_with_spin_orbit_eV": 0.0, "states_at_fermi_level_with_spin_orbit_per_eV_per_atom": 0.43, "dimensions_of_bonding": 3, "is_polar": false, "nearest_neighbours_Å": {"Pt–Al": 2.52, "Ca–Pt": 2.98, "Ca–Al": 3.03}, "neighbours": {"Ca1": "5 Al at 3.03 to 3.45 Å, 4 Pt (2 at 3.15 and 2 at 3.17 Å) and 4 Ca (2 at 3.68 and 2 at 3.77 Å)", "Ca2": "4 Pt at 2.98 to 3.16 Å, 5 Al at 3.12 to 3.64 Å and 4 Ca at 3.51 to 3.77 Å", "Pt": "3 Al (1 at 2.52, 1 at 2.55 and 1 at 2.60 Å), 6 Ca at 2.98 to 3.17 Å and 1 Pt at 3.08 Å", "Al1": "4 Pt (2 at 2.55 and 2 at 2.60 Å) and 8 Ca at 3.23 to 3.64 Å", "Al2": "2 Pt at 2.52 Å (119° apart) and 7 Ca at 3.03 to 3.33 Å"}, "lowest_mixture_of_other_formulas": [{"formula": "CaPtAl", "space_group": "Pnma", "share_of_atoms": 0.536, "formation_energy_eV_per_atom": -1.034, "structure_is_from": "the Materials Project"}, {"formula": "Ca5Pt2", "space_group": "C2/c", "share_of_atoms": 0.25, "formation_energy_eV_per_atom": -0.738, "structure_is_from": "the Materials Project"}, {"formula": "Ca2PtAl3", "space_group": "P6_3/mmc", "share_of_atoms": 0.214, "formation_energy_eV_per_atom": -0.747, "structure_is_from": "Alexandria"}], "energy_above_that_mixture_meV_per_atom": 1}, "notes_on_the_results": {"notes": ["The relaxed crystal is itself among the listed phases, one built by analogy with a form of Ca₃Pt₂Ga₂.", "No moments survive from a start with parallel spins."]}, "run_times": {"relaxation_and_ground_state": ["The learned potential PET-MAD, first guess at the structure, which DFT may not use (28 atoms): 9 s on 4 vCPUs (Intel Xeon).", "Our DFT code, r²SCAN single point (28 atoms, 18 k-points, spin-polarised): 69 s on 4 vCPUs (Intel Xeon).", "Our DFT code, r²SCAN single point, 3 runs (28 atoms): from 13 s (60 k-points, light settings) to 33 s (140 k-points) on 16 vCPUs, summing to 63 s.", "Our DFT code, r²SCAN relaxation (28 atoms, 60 k-points, 5 steps): 12 s on 16 vCPUs (AMD EPYC).", "Our DFT code, r²SCAN single point with band energies (28 atoms, 105 k-points, bands at 88 k-points): 24 s on 16 vCPUs (AMD EPYC).", "Our DFT code, r²SCAN single point with density of states (28 atoms, 32 k-points, 256-point k-mesh for the density of states): 17 s on 16 vCPUs (AMD EPYC).", "Our DFT code, r²SCAN+SOC single point with density of states (28 atoms, 32 k-points, 256-point k-mesh for the density of states): 53 s on 16 vCPUs (AMD EPYC).", "Together these used 50 vCPU-minutes."]}}